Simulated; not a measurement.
{"formula": "InGaSb2", "space_group": "R3m", "property": "electron–phonon coupling and superconductivity", "method": {"name": "An attempt at harmonic phonons and their coupling to the electrons by linear response in r²SCAN, without spin–orbit coupling", "program": "dft", "known_error": "In our tests, several metals that have been made had an imaginary phonon in PBEsol, and of the 48 that didn't, three had one in r²SCAN."}, "notes": ["The second relaxation and the linear response have no dispersion forces."], "caution": "The crystal's structure or ground state is in some doubt; see the notes after the results.", "values": {"electron_phonon_coupling_lambda": null, "superconducting_temperature_K": null}, "structure": {"cell": {"a": 4.463, "c": 21.955}, "sites": [["In", "3a", 0, 0, 0], ["Ga", "3a", 0, 0, 0.4992], ["Sb", "3a", 0, 0, 0.1284], ["Sb", "3a", 0, 0, 0.6195]], "relaxed_in": "r²SCAN+rVV10", "starting_structure": "a calculated one from the Alexandria database"}, "ground_state": {"method": "r²SCAN+rVV10", "program": "dft", "energy_above_hull_meV_per_atom": 24, "magnetic_order": "none"}, "notes_on_the_results": {"notes": ["No value is given. Its phonons are real at the calculated wavevectors but come out imaginary between them, as they do in a crystal that is nearly unstable, or on a mesh that is too coarse. One such is 1.2i meV, at q = (0.03, 0.02, 0) in the reciprocal axes of the cell that is given, which may be a real instability or the interpolation's fault. There were 3 runs, in which the phonons' mesh, the k-points and the Fermi surface's mesh stood for supercells of the following widths. At 13, 38 and 102 Å, the run couldn't be completed. At 15, 30 and 119 Å, some phonons came out imaginary between the calculated wavevectors. At 18, 36 and 108 Å, the run couldn't be completed. For the linear response, the crystal was first relaxed again in r²SCAN, where its volume is 1.5% larger.", "The remaining notes are on the crystal's structure and ground state.", "Another structure of this formula, one from Alexandria in space group I-42d, lies 18 meV per atom below the crystal.", "The ground state's bands, in r²SCAN+rVV10, touch or overlap only slightly, and that functional can close a real gap."]}, "run_times": {"this_property": ["r²SCAN single point (4 atoms, 108 k-points): 5 s on 4 vCPUs (Intel Xeon).", "r²SCAN relaxation (4 atoms, 338 k-points, 5 steps): 15 s on 4 vCPUs (Intel Xeon).", "r²SCAN relaxation (4 atoms, 1,728 k-points, 2 steps): 10 s on 16 vCPUs (AMD EPYC).", "r²SCAN DFPT electron–phonon coupling with its ground state, Boltzmann resistivity and Eliashberg equations, stopped by an error, 2 runs (4 atoms): 14 min (432 k-points, 16-point q-mesh) and 26 min (256 k-points, 32-point q-mesh) on 60 vCPUs (Intel Xeon).", "r²SCAN DFPT electron–phonon coupling with its ground state, Boltzmann resistivity and Eliashberg equations, stopped early after an imaginary phonon (4 atoms, 200 k-points, 25-point q-mesh): 28 min on 32 vCPUs (Intel Xeon).", "Together these used 55 vCPU-hours."]}}